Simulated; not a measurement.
{"material": "amorphous Fe₆₅P₁₉B₁₆", "nominal_atomic_percent": {"B": 16.0, "Fe": 65.0, "P": 19.0}, "how_its_cells_were_made": "The learned potential PET-OMat-S 1.0 cooled 4 melts of about 100 atoms (starting temperature 2200 to 2500 K) at 62 to 68 K/ps, with its pressure corrected to DFT's, to 45% of their starting temperature, and then to 300 K in a few ps. VASP, in r²SCAN at one k-point, with collinear spin from a ferromagnetic start, then relaxed each glass's atoms and volume at 0 K. So fast a quench leaves more disorder than a real glass has, and the composition may really crystallise or unmix.", "cell": "Number 2 of 4. One cell's values scatter about the glass's.", "atoms_in_the_cell": {"B": 16, "Fe": 67, "P": 20}, "structure": {"method": "A learned potential's quench, relaxed in r²SCAN by VASP.", "cubic_cell_side_angstrom": 10.398, "positions_angstrom": {"B": [[7.17, 5.73, 1.4], [5.04, 10.12, 7.76], [4.26, 3.26, 2.96], [2.8, 4.76, 9.85], [7.38, 6.03, 9.96], [0.23, 6.28, 5.21], [0.83, 0.26, 1.56], [8.69, 5.33, 2.15], [10.05, 7.87, 5.48], [4.56, 2.01, 10.36], [4.06, 2.7, 6.05], [6.63, 7.1, 5.22], [3.54, 4.22, 6.83], [5.13, 3.46, 9.4], [5.61, 0.7, 0.26], [0.84, 1.93, 1.45]], "Fe": [[3.13, 0.89, 7.32], [3.19, 2.76, 8.95], [3.85, 0.17, 9.6], [6.64, 2.52, 0.41], [9.18, 0.13, 3.04], [8.67, 7.1, 0.93], [7.6, 2.16, 6.77], [9.83, 7.34, 3.29], [9.64, 3.21, 2.2], [2.29, 9.19, 0.72], [5.35, 1.65, 2.27], [1.14, 3.44, 0.07], [6.16, 7.58, 1.15], [5.72, 1.58, 8.58], [2.19, 6.84, 9.0], [0.39, 6.81, 7.32], [5.21, 5.35, 2.76], [8.71, 5.95, 8.26], [5.51, 8.98, 5.9], [9.59, 3.46, 8.28], [6.65, 4.98, 4.89], [7.57, 7.82, 9.08], [9.77, 9.27, 1.07], [7.4, 6.63, 3.31], [4.86, 6.18, 6.17], [1.72, 4.49, 8.09], [8.09, 8.73, 4.81], [2.06, 3.16, 5.73], [5.37, 8.03, 3.69], [1.58, 7.74, 4.7], [7.01, 4.15, 8.75], [9.31, 1.44, 0.48], [1.98, 7.15, 2.3], [8.6, 6.46, 5.78], [10.33, 4.53, 6.27], [5.32, 1.07, 6.16], [0.07, 1.83, 6.11], [4.22, 5.31, 8.43], [1.38, 5.23, 3.88], [4.81, 9.84, 1.69], [9.23, 8.74, 7.15], [7.13, 3.97, 2.5], [4.0, 3.63, 0.95], [9.51, 0.78, 8.31], [0.17, 8.6, 9.14], [9.26, 4.98, 4.02], [5.95, 9.38, 9.58], [3.5, 1.71, 4.28], [7.04, 0.53, 4.42], [5.59, 3.73, 6.89], [8.59, 4.33, 0.2], [2.39, 5.91, 6.21], [2.95, 1.32, 1.31], [5.83, 2.74, 4.44], [0.95, 1.27, 3.47], [0.89, 10.08, 7.23], [5.79, 4.96, 0.24], [4.18, 8.11, 7.97], [3.87, 6.29, 0.41], [0.14, 9.7, 4.9], [7.25, 0.0, 1.17], [1.23, 0.74, 9.9], [2.12, 3.24, 2.72], [3.93, 4.37, 4.67], [0.15, 5.42, 1.46], [7.17, 10.12, 7.44], [8.44, 2.67, 4.55]], "P": [[8.46, 9.72, 9.65], [1.9, 0.56, 5.4], [0.97, 9.19, 2.84], [3.97, 7.9, 1.85], [4.91, 10.38, 4.02], [1.07, 2.2, 8.09], [0.13, 5.36, 9.41], [7.68, 1.8, 2.44], [8.82, 0.38, 5.88], [0.59, 7.44, 0.62], [2.33, 5.06, 1.45], [3.48, 8.07, 5.77], [3.45, 6.5, 4.0], [7.2, 7.81, 6.96], [0.29, 3.24, 4.32], [2.33, 9.19, 8.67], [5.53, 6.97, 9.38], [7.82, 8.69, 2.47], [7.93, 4.43, 6.66], [7.96, 2.13, 9.09]]}}, "density": {"method": "The volume that VASP's r²SCAN gave after the learned potential's quench.", "known_error": "Against 31 measured amorphous metals it was 3% high on average, and its root-mean-square error in a change was 9%.", "g_per_cm3": 6.7}}